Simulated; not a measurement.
{"property": "adsorption energy", "adsorbate": "SiH3(NSi2H6)", "adsorbate_name": "trisilylamine", "adsorbate_formula": "H9NSi3", "surface": "bare amorphous InGaZnO₄", "series": ["Adsorption of the monoaminosilanes on bare amorphous InGaZnO₄, changing the amino group"], "definition": "The energy of the slab with one adsorbate, less those of the relaxed clean slab and the free adsorbate, so that a negative one means binding. It has no zero-point, thermal or spin–orbit term.", "method": "Plane-wave PAW DFT, with a dipole correction and Gaussian smearing of 0.01 eV, extrapolated to none. r²SCAN+rVV10 relaxed the slabs at a cutoff of 570 eV with the Γ point. rev-vdW-DF2, RPBE-D3, HSE06-D3 and ωB97M-V are self-consistent single points on those structures, at 510 eV (570 for ωB97M-V). D3 is the dftd3 library's, with zero damping for RPBE and Becke–Johnson damping for HSE06. The free adsorbate is in a box, at Γ, relaxed from a conformer that the learned potential OrbMol chose. The DFT code's cutoffs are the middle of a smooth edge, and its single points have its search for lower electronic states. The slab's runs have no spin, and that with the adsorbate was tested for a magnetic state.", "slab": "The slab was cut from a glass that the learned potential PET-MAD-S 1.6 quenched from the melt, and that r²SCAN+rVV10 relaxed to zero stress. Its lower part is held, and carries three split water molecules. That potential placed the water, and annealed the slab, and r²SCAN+rVV10 then chose among several forms. Its cell has 51 O, 12 Zn, 12 In, 12 Ga and 6 H, and one adsorbate on one side, which is 0.86 per nm².", "search": "The learned potential PET-MAD with D3 and another learned potential proposed poses from 240 starts and 48 further moves. DFT took a few steps in 13 trials, and went on to relax 3. The search was for the whole molecule, and didn't look for its reactions, whose products may lie much lower. Starts were put in contact, so a barrier may lie between the gas and a structure here.", "known_errors": "Against 25 measured energies of small molecules on bare MgO, TiO₂ and ZnO, r²SCAN+rVV10 passed our check. It missed them by 0.12 eV on average (20% of their mean), always binding too strongly, and changes between like cases by 0.08 eV (23%). The other methods' errors in the energies were 9% in rev-vdW-DF2, 17% in RPBE-D3, 24% in HSE06-D3 and 19% in ωB97M-V. None of those adsorbates had Si, so this case counts as unchecked. In 76 adsorptions of molecules on silicon and, less often, its oxide and nitride, mostly weak ones, the mean differences from our values corrected to CCSD(T) were 8% (0.05 eV) for r²SCAN+rVV10, 10% for rev-vdW-DF2, 12% for ωB97M-V, 15% for RPBE-D3 and 17% for HSE06-D3. In 70 random cases, two searches that were at least as thorough as this one differed by over 0.05 eV in five (by up to 1.2 eV, or about 50%), and in a sixth only one of them found a minimum with the molecule whole. So a lower structure is missed in a few per cent or more. In 25 cases, 1.3 to 2 times the area moved the energy by 0.02 eV on average (1%), and 0.19 at most. In 27 cases on nine crystalline faces, a slab half as thick again moved it by 0.01 eV on average (1%) and 0.08 at most, but on rutile TiO₂(110) the thickness moved it by up to 0.3 eV (12%). ", "notes": ["This is one patch of 1.2 nm² of one glass, whose sites differ from each other and from other patches'."], "adsorption_energy_eV": {"r²SCAN+rVV10": -1.9, "rev-vdW-DF2": -1.5, "RPBE-D3": -1.47, "HSE06-D3": -2.01, "ωB97M-V": -1.91}, "agreement": "The 5 functionals agree on the sign. They span 0.54 eV, or 28% of r²SCAN+rVV10's value.", "lower_product_from_another_start": {"about": "So in r²SCAN+rVV10 the whole adsorbate is at best metastable. The barrier to this wasn't calculated and may be high, and other products may lie lower.", "binding": "It is split into H8NSi3 (bonded to the surface's O and Zn) and H (bonded to the surface's Ga). Within the adsorbate 1 Si–H bond opened. Within the slab 1 Ga–O bond opened.", "energy_from_the_same_zero_eV": {"r²SCAN+rVV10": -3.01, "rev-vdW-DF2": -2.56, "RPBE-D3": -2.6, "HSE06-D3": -3.1, "ωB97M-V": -3.06}}, "log10_of_the_desorption_rate_per_s": {"about": "Only an estimate, which takes the binding energy for the barrier. Its prefactor of 1e16 per second is assumed, and could be off by two or three powers of ten. Each 0.1 eV of error in the energy is about another, and r²SCAN+rVV10 mostly binds too strongly, so the true rate is probably higher, and may lie outside the range. A reaction may come first.", "150 °C": {"r²SCAN+rVV10": -7, "range_over_the_functionals": [-8, -2]}, "300 °C": {"r²SCAN+rVV10": -1, "range_over_the_functionals": [-2, 3]}}, "in_r²SCAN+rVV10": {"geometry": {"about": "A bond here is a distance within 0.4 Å of the sum of two covalent radii, or 0.3 Å with H.", "binding": "1 of its Si is bonded to 1 O of the surface; its N is bonded to 1 Zn of the surface.", "bonds_to_the_surface": {"adsorbate Si (which had bonds to 3 H and 1 N) to surface O (which had bonds to 1 Ga and 1 In)": {"ang": [1.79], "bond_index_ICOBI": [0.53]}, "adsorbate N (which had bonds to 3 Si) to surface Zn (which had bonds to 3 O)": {"ang": [2.05], "bond_index_ICOBI": [0.26]}}, "height_of_its_lowest_Si_over_the_outermost_O_ang": 0.59, "its_most_changed_bonds_free_and_adsorbed_ang": {"Si–N": [[1.733, 1.988], [1.733, 1.778], [1.733, 1.744]], "Si–H": [[1.484, 1.58], [1.484, 1.511], [1.485, 1.5], [1.484, 1.477]]}, "angles_free_and_adsorbed_deg": {"at its bonded N": [[120.0, 120.0, 120.0], [108.3, 112.8, 115.9]]}, "largest_move_in_the_slab_but_for_H_ang": {"Zn": 0.43}, "shortest_distance_to_its_periodic_images_ang": 6.12}, "parts_of_the_energy_eV": {"straining_the_slab": 0.81, "straining_the_adsorbate": 2.14, "between_its_periodic_images_without_the_slab": -0.01, "joining_the_two_in_those_shapes": -4.84}, "rVV10's_term_within_the_whole_eV": -0.53, "bader_charges_e": {"net_on_the_adsorbate's_atoms": 0.23, "at_its_closest_bonds_before_and_after": {"adsorbate Si (which had bonds to 3 H and 1 N)": [2.91, 2.97], "surface O (which had bonds to 1 Ga and 1 In)": [-1.18, -1.42], "adsorbate N (which had bonds to 3 Si)": [-2.41, -2.26], "surface Zn (which had bonds to 3 O)": [1.28, 1.27]}}, "dipole_of_the_free_adsorbate_debye": 0.01, "shift_of_the_vacuum_level_on_adsorption_eV": -0.49, "other_relaxed_structures": [{"binding": "Its H is near enough to the surface's Zn for a long or partial bond.", "closest_bonds": ["adsorbate H (which had bonds to 1 Si) to surface Zn (which had bonds to 3 O), 1.83 Å"], "energy_from_the_same_zero_eV": -1.29}], "structure": {"about": "In Å, from the slab's nearest atom, with z along the outward normal.", "cell_ang": [[10.829, 0.0, 0.0], [0.318, 10.751, 0.0], [0.0, 0.0, 32.0]], "adsorbate": ["Si -0.95 -4.45 1.37", "H 0.00 -5.05 0.36", "H -1.83 -5.54 1.83", "H -0.08 -3.95 2.46", "Si -3.50 -2.90 1.23", "N -1.86 -3.17 0.60", "Si -0.90 -1.43 0.59", "H -4.18 -4.22 1.34", "H -3.41 -2.27 2.57", "H -4.25 -2.03 0.31", "H 0.32 -2.27 0.05", "H -2.22 -0.72 0.51", "H -0.55 -1.42 2.04"], "nearest_atoms_of_the_slab": ["O 0.00 0.00 0.00", "Zn 0.17 -6.31 -1.22", "Zn -2.06 -3.53 -1.41", "In 1.59 -0.83 -1.09", "O -1.63 -1.65 -1.80", "O 1.13 -2.27 -2.47", "O 1.90 -5.73 -1.53", "O -3.97 -6.51 -0.24", "O -0.81 -4.85 -2.31", "Ga -2.90 -0.33 -2.19", "O -2.31 1.28 -1.48", "O -4.64 -0.83 -2.24", "O -3.88 -3.79 -2.06", "O -0.99 -7.67 -0.73", "Zn 1.19 -4.13 -2.28", "Ga -0.44 1.32 -1.20", "Ga -4.36 -5.52 -1.73", "O -7.34 -0.39 -0.78", "Ga -2.84 -7.61 -1.13", "Ga -6.48 -0.44 -2.34", "In -0.56 -1.70 -3.69"]}}, "orbital_levels_from_the_vacuum_eV": {"about": "A thin slab's edges differ from a thick crystal's, and may be those of either face. An empty level within 1.2 eV of the vacuum is left out.", "r²SCAN+rVV10": {"clean_slab_over_the_whole_zone": {"highest_filled": -7.22, "lowest_empty": -5.28}, "free_adsorbate": {"highest_filled": -6.68}, "with_the_adsorbate_on_the_mesh": {"highest_filled": -6.8, "lowest_empty": -4.79, "shares_of_those_on_the_adsorbate": [0.02, 0.02]}}, "HSE06": {"clean_slab_over_the_whole_zone": {"highest_filled": -8.01, "lowest_empty": -4.99}, "free_adsorbate": {"highest_filled": -7.3}, "with_the_adsorbate_on_the_mesh": {"highest_filled": -7.58, "lowest_empty": -4.48, "shares_of_those_on_the_adsorbate": [0.51, 0.02]}}}, "runs_below": "They are those on the slab with its adsorbate, and any that ran out of memory. The references' had like inputs, and are left out with their warnings. The first steps were stopped after six on purpose, which the DFT code can call a failure.", "run_times": ["relaxations with a learned potential, and not DFT (106 atoms): 44 s on one shared H100.", "search for poses with the learned potential PET-MAD-S 1.6.0 and D3 (106 atoms): 968 s on 16 vCPUs (AMD EPYC).", "r²SCAN+rVV10 first steps from several poses in the DFT code, 4 runs (106 atoms): 159 to 623 s each on 8 vCPUs (AMD EPYC, Intel Xeon).", "r²SCAN+rVV10 relaxation, 3 runs (106 atoms): 94 to 120 s each on 8 vCPUs (AMD EPYC).", "r²SCAN+rVV10 single point, 3 runs (106 atoms): 113 to 241 s each on 8 vCPUs (AMD EPYC, Intel Xeon).", "rev-vdW-DF2 and RPBE single points, 2 runs (106 atoms): 57 to 71 s each on 8 vCPUs (Intel Xeon).", "HSE06 single point, 2 runs (106 atoms): 260 to 337 s each on 8 vCPUs (AMD EPYC, Intel Xeon).", "run in the DFT code that needed more memory, 2 runs: 311 to 910 s each on 8 vCPUs (AMD EPYC, Intel Xeon).", "ωB97M-V single point, 2 runs (106 atoms): 543 to 1,202 s each on 16 vCPUs (Intel Xeon)."]}